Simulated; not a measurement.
{"fragment": "SiHN(C(CH3)(NCH3))(CH3)", "formula": "SiC4H10N2", "face": "CoSi₂(110)", "about": "Part of a network of reactions for the thermal atomic layer deposition of CoSi2 on itself. The slab was cut from the crystal at rev-vdW-DF2's lattice (a = 5.349 Å), and is 7.6 Å thick, with its lowest 60% of atoms held and Co and Si outermost. In rev-vdW-DF2 its surface energy is 16% above that of the lowest face that was tried, (111), at chemical potentials midway between those of the film's equilibria with its two neighbouring solids. In rev-vdW-DF2's tests of this slab with Cl, CO and an adatom, a finer k-mesh than the energies' moved an energy of adsorption by up to 0.03 eV (1.8%), a wider cell (where the site was the same) by 0.02 eV (1.3%), and more held layers by 0.03 eV (1.8%), where the percentages are of those energies' mean size.", "method": "Plane-wave PAW DFT. rev-vdW-DF2 made the structures and vibrations, from starts that learned potentials proposed, and r²SCAN+rVV10, optB88-vdW and RPBE are single points on those structures. optB88-vdW is close kin to rev-vdW-DF2, so their agreement shows little, and RPBE has no dispersion, so it binds large fragments too weakly. A star marks what is adsorbed. Each fragment is alone in its cell on a clean face, where a film that grows is crowded and rough. Energies are electronic, with no zero-point energy unless they say so. The slab is Co30Si60, with its lowest 54 atoms held, in a cell of 1.21 nm² by 25 Å, with a dipole correction. Its k-mesh is 2×2 shifted for structures and 3×3 shifted for energies, which are extrapolated from a Gaussian smearing of 0.2 eV. Each energy had a search for lower electronic states. rev-vdW-DF2's also tested for a magnet, and the other methods have spin only where it found one. Free molecules and solids were relaxed in rev-vdW-DF2 too, in cells and meshes of their own, and each method has one cutoff for them and the slab. Atoms count as bonded within 1.22 times the sum of their covalent radii plus 0.1 Å, and hollows of different stacking aren't told apart. Wavenumbers are with the slab held still, so by the reduced mass the stretch of a bond to one of its atoms is too low, by up to about half where that atom is much the lighter.", "search": "The learned potential PET-MAD relaxed 112 starts, which were made by docking it at random sites. It then tried 96 changes to the lowest. Another learned potential relaxed 144 more starts. DFT relaxed 5 of the proposed structures.", "known_errors": ["Against 9 binding energies of H, O and small molecules on Ru, Rh and Ir, derived from measurements, the mean absolute error was 0.33 eV (29% of the mean size) in rev-vdW-DF2, 0.49 (43%) in r²SCAN+rVV10, 0.33 (29%) in optB88-vdW and 0.29 (25%) in RPBE. In rev-vdW-DF2, all of them were too strong. RPBE's error is mostly that of NH₃ and two alkanes, which it binds too weakly or not at all. In rev-vdW-DF2, 7 differences between them of over 0.2 eV (0.61 on average) were 25% off, and 100% had the right sign. So rev-vdW-DF2 missed our pass mark (0.2 eV and 25%, with differences under 50% off and 85% right in sign). Trends between faces are barely tested. No measured case had a halogen, a precursor or a large ligand, or was on Mo or a compound.", "A random 75 early fragments were searched again, about three times as hard and from another seed. In rev-vdW-DF2 that found a state over 0.1 eV lower (3% of a mean formation energy) in 6 of them, by at most 0.8 eV. The larger ones among them had had about 50 to 65 starts on PET-MAD, where later ones have 112."], "first_starts_that_became_something_else_on_PET-MAD": {"[CH3][N]1[SiH]2[N]([CH3])[C]12[CH3]*": 9, "SiN(C(CH3)(NCH3))(CH3)* + H*": 5, "Me-amd* + SiH*": 4, "cyclo[C(CH3)N(CH3)SiHN(CH3)]*": 3, "others": 4}, "formation_energy_eV": {"reaction": "4 CH4(g) + 2 NH3(g) + SiH4(g) → SiHN(C(CH3)(NCH3))(CH3)* + 8 H2(g)", "rev-vdW-DF2": 2.41, "r²SCAN+rVV10": 2.8, "optB88-vdW": 2.31, "RPBE": 4.94, "range": "2.63 eV, 84% of their mean size (0.49 eV without RPBE)", "signs": "agree"}, "in_rev-vdW-DF2": {"bonded": "N to 1 Si; C to 1 Si; Si to 1 Co and 1 Si", "bonds_to_the_slab_Å": {"N5–Si(s)": [1.76], "C6–Si(s)": [2.02], "Si16–Co(s)": [2.17], "Si16–Si(s)": [2.51]}, "own_bonds_Å": {"C1–N5": 1.46, "N5–C6": 1.46, "C6–C7": 1.54, "C6–N11": 1.48, "N11–C12": 1.46, "N11–Si16": 1.71, "Si16–H17": 1.5}, "bader_charge_e": -0.94, "bader_charges_e": {"C1": 0.32, "N5": -1.39, "C6": 0.11, "C7": 0.01, "N11": -1.43, "C12": 0.34, "Si16": 1.67}, "work_function_eV": {"clean": 5.09, "with_it": 4.32}, "d_band_centre_of_the_bonded_atoms_when_clean_eV": -1.17, "largest_move_of_a_slab_atom_Å": 0.35, "poses_and_their_eV_above_it_on_the_structures_mesh": [["N to 1 Si; C to 1 Si; Si to 1 Co and 1 Si", 0.0], ["N to 1 Si; C to 1 Si; Si to 1 Co and 1 Si", 0.02], ["N to 1 Si; Si to 1 Co and 1 Si", 0.05], ["N to 1 Si; C to 1 Si; Si to 1 Co and 1 Si", 0.09], ["N to 1 Co and 1 Si; C to 1 Co; Si to 1 Co and 1 Si", 0.44]], "structure_Å": "C1 0.00 0.00 2.67; H2 -0.02 1.10 2.75; H3 0.21 -0.42 3.66; H4 -1.01 -0.32 2.38; N5 0.96 -0.46 1.66; C6 2.38 -0.31 1.92; C7 2.71 0.91 2.79; H8 2.35 0.78 3.82; H9 3.80 1.06 2.83; H10 2.25 1.82 2.38; N11 2.96 -1.51 2.56; C12 2.26 -2.10 3.69; H13 1.28 -2.50 3.38; H14 2.11 -1.37 4.51; H15 2.85 -2.94 4.09; Si16 4.41 -2.15 1.91; H17 5.00 -3.00 2.99; Si(s) 0.45 -0.88 0.03; Si(s) 3.22 -0.08 0.10; Co(s) 5.10 -1.45 -0.03; Si(s) 4.39 -3.75 -0.03"}, "run_times": ["a search for a fragment's poses with the learned potential PET-MAD (107 atoms): 1,420 s on 16 vCPUs (Intel Xeon).", "relaxations with a learned potential, and not DFT (107 atoms): 34 s on one shared H100.", "rev-vdW-DF2 relaxation of a slab, 6 runs (90 to 107 atoms): 25 to 236 s each on 16 vCPUs (AMD EPYC, Intel Xeon).", "rev-vdW-DF2 single point on a slab, with a search for lower electronic states, 4 runs (90 to 107 atoms): 59 to 503 s each on 16 vCPUs (AMD EPYC, Intel Xeon).", "r²SCAN+rVV10 single point on a slab, with a search for lower electronic states, 2 runs (90 to 107 atoms): 132 to 694 s each on 16 vCPUs (AMD EPYC, Intel Xeon).", "optB88-vdW single point on a slab, with a search for lower electronic states, 2 runs (90 to 107 atoms): 48 to 154 s each on 16 vCPUs (AMD EPYC, Intel Xeon).", "RPBE single point on a slab, with a search for lower electronic states, 2 runs (90 to 107 atoms): 38 s each on 16 vCPUs (AMD EPYC).", "rev-vdW-DF2 force constants of an adsorbate by finite differences in the DFT code, 3 runs (107 atoms): 475 to 1,226 s each on 16 vCPUs (AMD EPYC, Intel Xeon)."]}